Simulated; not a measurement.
{"formula": "HoRu2Ge2", "space_group": "I4/mmm", "property": "orbital make-up of the electronic states", "method": {"name": "r²SCAN, with Löwdin's projections of the states", "program": "our DFT code", "known_error": "In our tests on 61 crystals, our DFT code and VASP agreed within 0.05 eV on a centre and 1 point on a share nine times in ten, but another choice of orbitals often changes a share by 10 to 60% of itself, and typically moves a centre by 0.1 eV, or by 0.3 for an early metal's d and 0.7 for a metal's p."}, "notes": ["Our DFT code projects the states on free atoms' orbitals, made orthogonal by Löwdin's method, and our own script averages over energy, so counts and shares are approximate.", "A shell's centre is the mean energy of the middle 80% of its filled states, over all its element's atoms, and its marks are the means around their 10% and 90% points. Its count includes its share of the bonds, so a formally empty shell has one too.", "Energies are from the Fermi level, and states are counted down to −12 eV, or −17 for Ho 5d, Ge 4s and Ge 4p. A shell may have gaps between its marks, so its centre is a mean and needn't be a level. Weight in a distant band can pull a mark far out, and the centre too.", "Densities of states are of both spins, and are converged to about 5%, except beside narrow peaks and in dips. Those at the Fermi level are averaged over about 0.1 eV, so beside a steep edge they take in its tail.", "The rest of the states lies in shells that aren't named, such as most elements' outer s, or in no orbital, as between the atoms. Most metals' empty p shells aren't projected on, so their neighbours' counts and shares take in part of that weight.", "The d shell of Ho is wide enough to take in part of the neighbours' states, so its weight in the filled states and at the Fermi level can be too high.", "The remaining notes are on the crystal's structure and ground state.", "Ho is calculated as trivalent, with its 4f electrons held in the core, so their moment and levels are left out. Its PAW file is pslibrary's, regenerated with an added f projector that was set by agreement with VASP."], "values": {"filled_shells": {"Ho 5d": {"electrons_per_atom": 1.9, "centre_eV": -2.71, "lower_mark_eV": -7.8, "upper_mark_eV": -0.4}, "Ru 4d": {"electrons_per_atom": 7.5, "centre_eV": -2.26, "lower_mark_eV": -4.8, "upper_mark_eV": -0.6}, "Ge 4s": {"electrons_per_atom": 1.3, "centre_eV": -9.37, "lower_mark_eV": -10.7, "upper_mark_eV": -5.4}, "Ge 4p": {"electrons_per_atom": 2.8, "centre_eV": -3.6, "lower_mark_eV": -6.0, "upper_mark_eV": -1.3}}, "states_at_the_fermi_level_per_eV_per_atom": 0.43, "mean_states_per_eV_per_atom_in_ranges_from_the_fermi_level": {"−1.5 to 0 eV": 0.91, "−0.3 to 0 eV": 0.58, "0 to 0.3 eV": 0.39, "0 to 1.5 eV": 0.36}, "shares_at_the_fermi_level_percent": {"Ru 4d": 53, "Ho 5d": 22, "Ge 4p": 15, "Ge 4s": 3, "the rest": 7}, "states_at_the_fermi_level_per_eV_per_atom_of_its_element": {"Ho 5d": 0.48, "Ru 4d": 0.58, "Ge 4s": 0.03, "Ge 4p": 0.16}}, "structure": {"cell": {"a": 4.232, "c": 9.752}, "sites": [["Ho", "2a", 0, 0, 0], ["Ru", "4d", 0, 0.5, 0.25], ["Ge", "4e", 0, 0, 0.3696]], "relaxed_in": "r²SCAN", "starting_structure": "a calculated one from the Materials Project"}, "ground_state": {"method": "r²SCAN", "program": "our DFT code", "energy_above_hull_meV_per_atom": 0, "magnetic_order_without_4f_moments": "none"}, "notes_on_the_results": {"notes": ["Within 1.5 eV of the Fermi level the density of states, per eV and atom and averaged over about 0.1 eV, is highest (1.21) at −1.35 eV. It stays above half of that from −2.33 to −0.53 eV, which reaches beyond those 1.5 eV. Within 1.5 eV of the Fermi level it is lowest (0.29) at +0.80 eV."]}, "run_times": {"this_property": ["Our DFT code, r²SCAN single point with density of states (5 atoms, 9×9×9 k-mesh, 17×17×17 k-mesh for the density of states): 33 s on 4 vCPUs (AMD EPYC)."]}}